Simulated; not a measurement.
{"formula": "K3CaCd2F9", "space_group": "P-3m1", "property": "spin–orbit splittings at the band edges", "method": {"name": "r²SCAN with spin–orbit coupling", "program": "dft", "known_error": "In our tests on 11 semiconductors with no atom heavier than tellurium, r²SCAN's split-off energies were typically 5% under the measured ones (in Carrier and Wei, arXiv:cond-mat/0403409), while its gaps are usually too narrow, and its spin splittings have had only one test against measurement (Sakano et al., arXiv:1205.3005)."}, "notes": ["The bands, and so the gap, were made self-consistent with spin–orbit coupling, with no atom moved.", "The crystal has an inversion, which with time reversal keeps every level twofold, so no band's spins are split.", "The remaining notes are on the crystal's structure and ground state.", "The gap of a halide in r²SCAN is typically 25 to 35% too narrow, by our tests."], "structure": {"cell": {"a": 6.211, "c": 7.634}, "sites": [["K", "1a", 0, 0, 0], ["K", "2d", "1/3", "2/3", 0.3127], ["Ca", "1b", 0, 0, 0.5], ["Cd", "2d", "1/3", "2/3", 0.8312], ["F", "3e", 0.5, 0, 0], ["F", "6i", 0.1648, 0.8352, 0.671]], "relaxed_in": "r²SCAN", "starting_structure": "a calculated one from the Alexandria database"}, "values": {"r²SCAN_gap_without_the_coupling_eV": 4.9, "r²SCAN_gap_with_the_coupling_eV": 4.89, "valence_top_at": "L", "conduction_bottom_at": "Γ", "valence_spin_splitting_meV": 0, "valence_spin_splitting_coefficient_α_eV_Å": 0, "conduction_spin_splitting_meV": 0, "conduction_spin_splitting_coefficient_α_eV_Å": 0}, "ground_state": {"method": "r²SCAN", "program": "dft", "energy_above_hull_meV_per_atom": 27, "magnetic_order": "none"}, "notes_on_the_results": {"notes": ["Without the coupling, neither edge is a threefold level that lies clear of the other bands, so no split-off energy is given."]}, "run_times": {"this_property": ["r²SCAN+SOC single point with band energies (15 atoms, 36 k-points, with a search for the band edges over many further k-points): 17 s on 16 vCPUs (Intel Xeon)."]}}